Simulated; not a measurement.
{"series": "Binding of Cl⁻, to give Pd(II) with n × chloride, at a net charge of +2 − n", "what_changes": "the number of ligands, n", "about": "These values are gathered from the members' own records, and the series may have further members that aren't given here. A pair of members is compared in the methods that have both. The methods disagree on it if two put it in opposite orders, each by more than any stated margin, and it's otherwise too close to tell if one is within that margin. Signs are counted likewise. A percentage is null where the mean size is within the margin. Agreement between methods doesn't show that they're right.", "quantities": [{"quantity": "log₁₀ K of binding, with 12 outer waters", "methods_and_checks": ["Single points in def2-TZVPD and SMD water, with any CCSD(T) in a local approximation (DLPNO) and near its basis limit, on B3LYP-D4's structures and vibrations of the lowest forms that a learned potential proposed, at 25 °C. Any CCSD(T) has ωB97M-V's outer waters. All methods share their arrangements, which scatter by about 6 kJ/mol a solute, so small differences between members may be chance. Against 553 binding constants that were measured, or follow from measured constants, ωB97M-V's values with 12 outer waters were 2.5 powers of ten off on average (50% of their mean size), with a mean error of +1.8. The other methods' average misses were: PBE0-D3(BJ) 3.3, r²SCAN-D4 2.9, CCSD(T) 2.5 (on 131). Between like-charged cases that differ only in the ion or the ligand, the 2741 changes were off by 67% of their measured mean size, and 92% of the 1754 of a power of ten or more had the right sign. Within one oxidation state, the 2708 changes were off by 67% of their measured mean size, and 92% of the 1736 of a power of ten or more had the right sign. The check of ωB97M-V, whose marks were 2 powers of ten, 50% and 85%, was missed."], "members": [{"member": "n = 1", "note": "[Pd(H₂O)₄]²⁺ + Cl⁻ ⇌ [PdCl(H₂O)₃]⁺ + H₂O. Its record lists a doubt.", "ωB97M-V": 5.0, "PBE0-D3(BJ)": 5.1, "r²SCAN-D4": 5.0, "CCSD(T)": 7.9}, {"member": "n = 2", "note": "[PdCl(H₂O)₃]⁺ + Cl⁻ ⇌ [PdCl₂(H₂O)₂] + H₂O.", "ωB97M-V": 2.8, "PBE0-D3(BJ)": 4.2, "r²SCAN-D4": 3.4, "CCSD(T)": 4.5}, {"member": "n = 3", "note": "[PdCl₂(H₂O)₂] + Cl⁻ ⇌ [PdCl₃(H₂O)]⁻ + H₂O.", "ωB97M-V": 2.6, "PBE0-D3(BJ)": 1.8, "r²SCAN-D4": 2.1, "CCSD(T)": 3.4}, {"member": "n = 4", "note": "[PdCl₃(H₂O)]⁻ + Cl⁻ ⇌ [PdCl₄]²⁻ + H₂O.", "ωB97M-V": -3.4, "PBE0-D3(BJ)": -2.3, "r²SCAN-D4": -2.9, "CCSD(T)": -2.9}], "agreement": {"margin": 0.5, "all methods": {"on_each_member's_sign": {"agree": 4, "disagree": 0}, "on_each_pair's_order": {"agree": 5, "disagree": 0, "too_close_to_tell": 1}}, "PBE0-D3(BJ) against ωB97M-V": {"on_each_member's_sign": {"agree": 4, "disagree": 0}, "on_each_pair's_order": {"agree": 5, "disagree": 0, "too_close_to_tell": 1}, "mean_difference": 0.45, "mean_absolute_difference_as_percent_of_the_mean_size": 24.6, "mean_absolute_difference_in_changes_between_members_as_percent_of_their_mean_size": 29.9}, "r²SCAN-D4 against ωB97M-V": {"on_each_member's_sign": {"agree": 4, "disagree": 0}, "on_each_pair's_order": {"agree": 5, "disagree": 0, "too_close_to_tell": 1}, "mean_difference": 0.15, "mean_absolute_difference_as_percent_of_the_mean_size": 11.6, "mean_absolute_difference_in_changes_between_members_as_percent_of_their_mean_size": 15.0}, "CCSD(T) against ωB97M-V": {"on_each_member's_sign": {"agree": 4, "disagree": 0}, "on_each_pair's_order": {"agree": 5, "disagree": 0, "too_close_to_tell": 1}, "mean_difference": 1.48, "mean_absolute_difference_as_percent_of_the_mean_size": 42.8, "mean_absolute_difference_in_changes_between_members_as_percent_of_their_mean_size": 31.9}}}, {"quantity": "log₁₀ K of binding, with no outer waters", "methods_and_checks": ["Single points in def2-TZVPD and SMD water, with any CCSD(T) in a local approximation (DLPNO) and near its basis limit, on B3LYP-D4's structures and vibrations of the lowest forms that a learned potential proposed, at 25 °C. Each species' form was chosen by ωB97M-V, allowing for outer waters, and so needn't be its lowest without them, or in another method. Against 553 binding constants that were measured, or follow from measured constants, ωB97M-V's values with no outer waters were 9.3 powers of ten off on average (185% of their mean size), with a mean error of +9.3. The other methods' average misses were: PBE0-D3(BJ) 10.0, r²SCAN-D4 10.1, LC-ωPBE-D3(BJ) 10.4, CCSD(T) 9.1 (on 188). Between like-charged cases that differ only in the ion or the ligand, the 2741 changes were off by 121% of their measured mean size, and 93% of the 1754 of a power of ten or more had the right sign. Within one oxidation state, the 2708 changes were off by 120% of their measured mean size, and 93% of the 1736 of a power of ten or more had the right sign. The check of ωB97M-V, whose marks were 2 powers of ten, 50% and 85%, was missed."], "members": [{"member": "n = 1", "note": "[Pd(H₂O)₄]²⁺ + Cl⁻ ⇌ [PdCl(H₂O)₃]⁺ + H₂O. Its record lists a doubt.", "ωB97M-V": 16.5, "PBE0-D3(BJ)": 18.0, "r²SCAN-D4": 18.3, "LC-ωPBE-D3(BJ)": 17.0, "CCSD(T)": 19.5}, {"member": "n = 2", "note": "[PdCl(H₂O)₃]⁺ + Cl⁻ ⇌ [PdCl₂(H₂O)₂] + H₂O.", "ωB97M-V": 13.6, "PBE0-D3(BJ)": 14.9, "r²SCAN-D4": 15.1, "LC-ωPBE-D3(BJ)": 13.9, "CCSD(T)": 15.4}, {"member": "n = 3", "note": "[PdCl₂(H₂O)₂] + Cl⁻ ⇌ [PdCl₃(H₂O)]⁻ + H₂O.", "ωB97M-V": 9.7, "PBE0-D3(BJ)": 10.5, "r²SCAN-D4": 10.7, "LC-ωPBE-D3(BJ)": 10.0, "CCSD(T)": 10.5}, {"member": "n = 4", "note": "[PdCl₃(H₂O)]⁻ + Cl⁻ ⇌ [PdCl₄]²⁻ + H₂O.", "ωB97M-V": 4.8, "PBE0-D3(BJ)": 5.4, "r²SCAN-D4": 5.3, "LC-ωPBE-D3(BJ)": 4.9, "CCSD(T)": 5.4}], "agreement": {"margin": 0.5, "all methods": {"on_each_member's_sign": {"agree": 4, "disagree": 0}, "on_each_pair's_order": {"agree": 6, "disagree": 0}}, "PBE0-D3(BJ) against ωB97M-V": {"on_each_member's_sign": {"agree": 4, "disagree": 0}, "on_each_pair's_order": {"agree": 6, "disagree": 0}, "mean_difference": 1.05, "mean_absolute_difference_as_percent_of_the_mean_size": 9.4, "mean_absolute_difference_in_changes_between_members_as_percent_of_their_mean_size": 8.2}, "r²SCAN-D4 against ωB97M-V": {"on_each_member's_sign": {"agree": 4, "disagree": 0}, "on_each_pair's_order": {"agree": 6, "disagree": 0}, "mean_difference": 1.2, "mean_absolute_difference_as_percent_of_the_mean_size": 10.8, "mean_absolute_difference_in_changes_between_members_as_percent_of_their_mean_size": 11.3}, "LC-ωPBE-D3(BJ) against ωB97M-V": {"on_each_member's_sign": {"agree": 4, "disagree": 0}, "on_each_pair's_order": {"agree": 6, "disagree": 0}, "mean_difference": 0.3, "mean_absolute_difference_as_percent_of_the_mean_size": 2.7, "mean_absolute_difference_in_changes_between_members_as_percent_of_their_mean_size": 3.1}, "CCSD(T) against ωB97M-V": {"on_each_member's_sign": {"agree": 4, "disagree": 0}, "on_each_pair's_order": {"agree": 6, "disagree": 0}, "mean_difference": 1.55, "mean_absolute_difference_as_percent_of_the_mean_size": 13.9, "mean_absolute_difference_in_changes_between_members_as_percent_of_their_mean_size": 21.0}}}, {"quantity": "the product's shortest bond from the centre to that ligand, in Å", "methods_and_checks": ["B3LYP-D4 in C-PCM water, with no outer waters. Each species' form was chosen by ωB97M-V, allowing for outer waters, and so needn't be its lowest without them, or in another method."], "members": [{"member": "n = 1", "note": "In [PdCl(H₂O)₃]⁺.", "B3LYP-D4": 2.281}, {"member": "n = 2", "note": "In [PdCl₂(H₂O)₂].", "B3LYP-D4": 2.289}, {"member": "n = 3", "note": "In [PdCl₃(H₂O)]⁻.", "B3LYP-D4": 2.299}, {"member": "n = 4", "note": "In [PdCl₄]²⁻.", "B3LYP-D4": 2.362}]}]}